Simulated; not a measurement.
{"property": "core-level binding energies and their shifts (XPS)", "surface": "amorphous HfO₂ with 6.7 F per nm²", "species": "TiCl4 (titanium tetrachloride), adsorbed whole. Its Ti is bonded to 1 F and 1 O of the surface; 1 of its Cl is bonded to 2 Hf of the surface; 1 of its Cl is bonded to 1 Hf of the surface. Within the slab 1 Hf–F bond opened.", "structure_from": "r²SCAN+rVV10 in our DFT code relaxed it, after a search with a learned potential. It's a structure in which the adsorbate stays whole, but not the lowest. In that functional it lies at -1.28 eV from the clean slab and the free adsorbate.", "series": ["Core levels after adsorption of the compounds MCl4 on amorphous HfO₂ with 6.7 F per nm², changing the central atom M", "Core levels after adsorption of TiCl4 on amorphous HfO₂, changing how the surface is ended"], "slab": "The slab was cut from a glass that the learned potential PET-MAD-S 1.6 quenched from the melt, and that r²SCAN+rVV10 relaxed to zero stress. Its lower part is held, and carries three split water molecules. That potential placed the water, and annealed the slab, and r²SCAN+rVV10 then chose among several forms. The top's F atoms took the places of the hydroxyls from four split water molecules. Here its cell has 55 O, 28 Hf, 8 F, 6 H, Ti and 4 Cl in all, on 1.19 nm², which makes 0.84 of the added species per nm². This is one patch of 1.2 nm² of one glass, whose sites differ from each other and from other patches'. The clean face is metastable, as a rearranged form of a slab of 97 atoms lies about 0.3 eV lower in r²SCAN+rVV10.", "definition": "A binding energy is the energy that takes one electron out of that atom's core shell, with the other electrons relaxed and the nuclei held, as in the main line of an X-ray photoelectron spectrum (XPS). It counts from the clean face's vacuum level, with the substrate's own lines held where they are on the clean face, as spectra are aligned in practice. A measured spectrum counts from the sample's Fermi level, and so lies several eV lower, so it's the distances between the lines here, the substrate's included, that compare with one. A shift is this line less the other, so that a positive one is a higher binding energy. Its initial-state part is the change in the depth of the shell's Kohn–Sham level without a hole, and its final-state part is the rest, which is negative where the hole is better screened. Satellites, multiplets and vibrations are left out.", "method": "Plane-wave PAW DFT in VASP 6.6.1, in r²SCAN, HSE06 and PBEsol, all on that one structure, with a cutoff of 450 eV, real-space projectors, Gaussian smearing of 0.05 eV, the Γ point, and the Coulomb kernel cut off across the vacuum. The PAW files are O, Hf_sv_GW, F, H, Ti_sv and Cl_GW. Each energy is the difference of two self-consistent total energies, with and without the hole (ΔSCF). The hole is spherical and has no spin, and the rest of the core is frozen. The runs have no spin. The electron leaves the slab. Our own classical correction turns the thin slab, with a hole in every cell, into a thick solid with one hole. It treats the hole as a charge in a layered dielectric (after Komsa and Pasquarello, Phys. Rev. Lett. 110, 095505, 2013), whose permittivity is the slab's own answer to a field in r²SCAN. With a hole the bands' fillings are held, with few or no empty bands, so VASP's warnings of too few bands and of their order are expected. The energy is minimised until a step gains under 3 meV, or for at most 16 steps (twice, if those still gain over 30), in PBEsol from the ground state's orbitals, and then in each other functional from the last one's. That aims at the state which grows out of the ground state, though where the hole pulls an empty level down, electrons can drift into it. Charges are Bader's, from critic2, and count the hole's own. They're only a rough guide to a shift, since a hole makes its atom's basin swell, and the border between two atoms of one element moves easily. So a species' gain of Bader electrons overstates what the hole draws from the slab, most of all where its atom is bonded to the surface. A bond here is a distance within about 0.4 Å of the sum of two covalent radii.", "scale": "The calculation gives only differences, so each functional is made to match one measured line of each element, which no shift depends on: Ti 2p3/2 at 453.8 eV from the Fermi level in titanium (as given by the X-Ray Data Booklet), with HSE06 made to match r²SCAN on TiCl4 gas instead; Cl 2p3/2 at 207.39 eV in HCl gas (as given by Beach, 1985); Hf 4f7/2 at 14.2 eV from the Fermi level in hafnium (as given by the X-Ray Data Booklet), with HSE06 made to match r²SCAN on HfCl4 gas instead; O 1s at 539.9 eV in H2O gas (as given by Ozaki et al., 2016); F 1s at 694.31 eV in HF gas (as given by Beach, 1985). ", "known_errors": "Our lab check was on OH, water and small molecules on oxides, half of them on TiO₂. r²SCAN missed 14 measured shifts between two lines of one element in one sample by 0.30 eV on average, or 11% of their mean size (HSE06 by 0.31 eV and PBEsol by 0.29 eV), and by 1.1 at most, and had the right sign in 14 of the 14 of 0.2 eV or more. It missed 4 distances between lines of unlike elements by 0.34 eV on average, or 0.16% (HSE06 by 0.26 eV and PBEsol by 0.53 eV), and by 0.5 at most. That met our own marks. It had no case like this one, with such a species on this sort of substrate, so these values' errors may be larger. A transition metal's own line in a compound is less sure: r²SCAN missed 6 measured shifts of Ti, Cr, Fe and Co between gases by 0.45 eV on average, or 18% (HSE06 by 0.30 eV). The scale of Ti and Hf is set in a metallic crystal, and carries over to other materials less well. On such scales r²SCAN's binding energies of gases were off from measurements by -0.1 to +0.1 eV for Sn, -1.2 to -0.3 eV for Ti, -1.1 to -0.3 eV for Cr, +0.3 to +0.4 eV for Fe and +0.2 to +0.9 eV for Co (at most 0.3%), and no other element was tested. A distance between such a line and another element's has that error too, and shifts between like compounds should be surer. On the molecules by which we chose the PAW files, r²SCAN's shifts differed on average from those of all-electron PySCF, whose whole core relaxes, by 0.09 eV for Ti (3%; 3 molecules; 0.10 eV in the final-state part alone), 0.09 eV for Cl (3%; 7 molecules; 0.03 eV in the final-state part alone), 0.04 eV for Hf (2%; 3 molecules; 0.25 eV in the final-state part alone), 0.03 eV for O (2%; 8 molecules; 0.05 eV in the final-state part alone) and 0.03 eV for F (3%; 8 molecules; 0.01 eV in the final-state part alone). In tests on a few insulators and semiconductors, a line moved by 0.03 eV on average and 0.16 at most with the holes twice as far apart, at the same coverage (21 holes, in PBEsol); by 0.03 eV on average and 0.10 at most with a thicker slab (9 holes, in PBEsol); by 0.01 eV on average and 0.08 at most with a finer k-mesh (15 holes, in PBEsol); by 0.03 eV on average and 0.13 at most with a cutoff of 600 eV and exact projectors (9 holes, in r²SCAN). Between our thin slabs of one compound, the distance of the substrate's own lines from each other varies by up to about 0.4 eV (0.7 in SrTiO₃). No shift of a surface species from a free molecule was checked against measurements, and such a one also has the error of the face's vacuum level. The lines are for this coverage, and include the field of the species in the other cells. In three PBEsol tests outside metals, a quarter of the coverage moved a line by 0.14 to 0.37 eV, or 14 to 27% of the species' change to the vacuum level. A line also depends on its structure: bonds 0.02 Å shorter moved one molecule's Hf 4f by 0.22 eV.", "not_calculated": "The lines of 2 further sorts of atom in or beside the species.", "substrate": {"about": "Its own lines are of a hole on one atom near the clean slab's middle, which is only 7 Å under its outermost atoms, moved by their initial-state shifts to the mean of that element's atoms there.", "binding_energy_eV": {"Hf 4f7/2": {"r²SCAN": 21.88, "HSE06": 21.89, "PBEsol": 21.55}, "O 1s": {"r²SCAN": 535.63, "HSE06": 535.63, "PBEsol": 535.78}}, "standard_deviation_of_those_atoms'_levels_in_r²SCAN_eV": {"Hf": 0.26, "O": 0.31}, "electronic_permittivity_in_the_slab's_middle_in_r²SCAN": 4.4, "change_of_the_vacuum_level_from_the_clean_face's_in_r²SCAN_eV": 0.86}, "lines": [{"line": "Ti 2p3/2", "atom": "Ti1", "which_is": "Ti in TiCl4, bonded to 4 Cl, and to O and F of the surface", "atoms_like_it_with_itself": 1, "bond_lengths_ang": {"Cl": [2.19, 2.2, 2.29, 2.48], "surface O": [2.05], "surface F": [2.23]}, "height_over_the_clean_face's_outermost_heavy_atom_ang": -1.2, "rerun": "So r²SCAN and HSE06 were run again from r²SCAN's own ground state, which stops sooner, with less of that transfer, and those are the values here. Where a transfer is real, the first value may be the better one. PBEsol's correction for the images takes the new dipole too. At first r²SCAN gave 463.50 eV.", "doubt": "Its energy was slow to settle, probably as electrons drifted into a level that the hole pulls down. So every functional's value may include some or all of that transfer, and a measured line may be split, or lie higher. ", "binding_energy_eV": {"r²SCAN": 463.61, "HSE06": 463.76, "PBEsol": 463.16}, "shifts": [{"from": "free TiCl4's Ti bonded to 4 Cl", "eV": {"r²SCAN": -1.35, "HSE06": -1.2, "PBEsol": -1.39}, "initial-state_part_in_r²SCAN_eV": 0.16, "final-state_part_in_r²SCAN_eV": -1.51}], "in_r²SCAN": {"bader_charge_without_and_with_the_hole_e": [2.1, 1.83], "species'_gain_of_bader_electrons_with_the_hole": 0.43, "correction_for_the_hole's_images_already_included_eV": 2.68}}, {"line": "Cl 2p3/2", "atom": "Cl2", "which_is": "Cl in TiCl4, bonded to Ti, and to 2 Hf of the surface", "atoms_like_it_with_itself": 1, "bond_lengths_ang": {"Ti": [2.48], "surface Hf": [2.62, 2.89]}, "height_over_the_clean_face's_outermost_heavy_atom_ang": -1.4, "binding_energy_eV": {"r²SCAN": 204.66, "HSE06": 204.72, "PBEsol": 204.67}, "shifts": [{"from": "free TiCl4's Cl bonded to Ti", "eV": {"r²SCAN": -1.37, "HSE06": -1.35, "PBEsol": -1.36}, "initial-state_part_in_r²SCAN_eV": -0.15, "final-state_part_in_r²SCAN_eV": -1.22}], "in_r²SCAN": {"bader_charge_without_and_with_the_hole_e": [-0.62, 0.03], "species'_gain_of_bader_electrons_with_the_hole": 0.22, "correction_for_the_hole's_images_already_included_eV": 2.6}}, {"line": "Cl 2p3/2", "atom": "Cl3", "which_is": "Cl in TiCl4, bonded to Ti, and to Hf of the surface", "atoms_like_it_with_itself": 1, "bond_lengths_ang": {"Ti": [2.29], "surface Hf": [3.16]}, "height_over_the_clean_face's_outermost_heavy_atom_ang": -1.4, "binding_energy_eV": {"r²SCAN": 204.31, "HSE06": 204.35, "PBEsol": 204.3}, "shifts": [{"from": "free TiCl4's Cl bonded to Ti", "eV": {"r²SCAN": -1.72, "HSE06": -1.72, "PBEsol": -1.73}, "initial-state_part_in_r²SCAN_eV": -0.46, "final-state_part_in_r²SCAN_eV": -1.26}], "in_r²SCAN": {"bader_charge_without_and_with_the_hole_e": [-0.6, 0.04], "species'_gain_of_bader_electrons_with_the_hole": 0.17, "correction_for_the_hole's_images_already_included_eV": 2.67}}, {"line": "Cl 2p3/2", "atom": "Cl4", "which_is": "Cl in TiCl4, bonded to Ti", "atoms_like_it_with_itself": 1, "bond_lengths_ang": {"Ti": [2.2]}, "height_over_the_clean_face's_outermost_heavy_atom_ang": 0.8, "binding_energy_eV": {"r²SCAN": 203.69, "HSE06": 203.74, "PBEsol": 203.75}, "shifts": [{"from": "free TiCl4's Cl bonded to Ti", "eV": {"r²SCAN": -2.34, "HSE06": -2.33, "PBEsol": -2.28}, "initial-state_part_in_r²SCAN_eV": -0.99, "final-state_part_in_r²SCAN_eV": -1.35}], "in_r²SCAN": {"bader_charge_without_and_with_the_hole_e": [-0.44, 0.13], "species'_gain_of_bader_electrons_with_the_hole": 0.24, "correction_for_the_hole's_images_already_included_eV": 2.85}}, {"line": "Cl 2p3/2", "atom": "Cl5", "which_is": "Cl in TiCl4, bonded to Ti", "atoms_like_it_with_itself": 1, "bond_lengths_ang": {"Ti": [2.19]}, "height_over_the_clean_face's_outermost_heavy_atom_ang": -0.5, "binding_energy_eV": {"r²SCAN": 204.13, "HSE06": 204.17, "PBEsol": 204.15}, "shifts": [{"from": "free TiCl4's Cl bonded to Ti", "eV": {"r²SCAN": -1.9, "HSE06": -1.89, "PBEsol": -1.88}, "initial-state_part_in_r²SCAN_eV": -0.58, "final-state_part_in_r²SCAN_eV": -1.32}], "in_r²SCAN": {"bader_charge_without_and_with_the_hole_e": [-0.48, 0.1], "species'_gain_of_bader_electrons_with_the_hole": 0.21, "correction_for_the_hole's_images_already_included_eV": 2.74}}, {"line": "Hf 4f7/2", "atom": "Hf6", "which_is": "surface Hf bonded to 6 O, and to Cl of the species", "atoms_like_it_with_itself": 1, "bond_lengths_ang": {"O": [2.06, 2.08, 2.09, 2.18, 2.26, 2.31], "species Cl": [2.62]}, "height_over_the_clean_face's_outermost_heavy_atom_ang": -3.9, "binding_energy_eV": {"r²SCAN": 22.43, "HSE06": 22.44, "PBEsol": 22.04}, "shifts": [{"from": "the substrate's own line", "eV": {"r²SCAN": 0.54, "HSE06": 0.56, "PBEsol": 0.49}, "initial-state_part_in_r²SCAN_eV": 0.64, "final-state_part_in_r²SCAN_eV": -0.1}], "in_r²SCAN": {"bader_charge_without_and_with_the_hole_e": [2.62, 2.73], "correction_for_the_hole's_images_already_included_eV": 2.41}}, {"line": "O 1s", "atom": "O7", "which_is": "surface O bonded to 3 Hf, and to Ti of the species", "atoms_like_it_with_itself": 1, "bond_lengths_ang": {"Hf": [2.22, 2.31, 2.45], "species Ti": [2.05]}, "height_over_the_clean_face's_outermost_heavy_atom_ang": -3.2, "binding_energy_eV": {"r²SCAN": 535.91, "HSE06": 535.94, "PBEsol": 536.0}, "shifts": [{"from": "the substrate's own line", "eV": {"r²SCAN": 0.28, "HSE06": 0.31, "PBEsol": 0.22}, "initial-state_part_in_r²SCAN_eV": 0.53, "final-state_part_in_r²SCAN_eV": -0.25}], "in_r²SCAN": {"bader_charge_without_and_with_the_hole_e": [-1.34, -0.84], "correction_for_the_hole's_images_already_included_eV": 2.51}}, {"line": "F 1s", "atom": "F8", "which_is": "surface F bonded to 2 Hf, and to Ti of the species", "atoms_like_it_with_itself": 1, "bond_lengths_ang": {"Hf": [2.12, 2.4], "species Ti": [2.23]}, "height_over_the_clean_face's_outermost_heavy_atom_ang": -1.7, "binding_energy_eV": {"r²SCAN": 690.94, "HSE06": 690.9, "PBEsol": 690.85}, "in_r²SCAN": {"bader_charge_without_and_with_the_hole_e": [-0.78, -0.05], "correction_for_the_hole's_images_already_included_eV": 2.58}}, {"line": "Hf 4f7/2", "atom": "Hf9", "which_is": "surface Hf bonded to 3 F and 3 O, and to Cl of the species", "atoms_like_it_with_itself": 1, "bond_lengths_ang": {"F": [1.91, 2.18, 2.4], "O": [1.98, 2.08, 2.1], "species Cl": [2.89]}, "height_over_the_clean_face's_outermost_heavy_atom_ang": -2.6, "binding_energy_eV": {"r²SCAN": 22.25, "HSE06": 22.28, "PBEsol": 21.87}, "shifts": [{"from": "the substrate's own line", "eV": {"r²SCAN": 0.36, "HSE06": 0.39, "PBEsol": 0.32}, "initial-state_part_in_r²SCAN_eV": 0.1, "final-state_part_in_r²SCAN_eV": 0.26}], "in_r²SCAN": {"bader_charge_without_and_with_the_hole_e": [2.7, 2.87], "correction_for_the_hole's_images_already_included_eV": 2.48}}], "agreement_of_the_functionals": {"shifts_whose_sign_they_agree_on": 8, "shifts_whose_sign_they_disagree_on": 0, "their_mean_span": "0.07 eV, or 5% of the shifts' mean size"}, "clean_face's_top_atoms'_binding_energies_in_r²SCAN_eV": ["F bonded to 2 Hf, 1.6 Å deep: 691.22", "Hf bonded to 5 O and F, 3.2 Å deep: 22.53", "O bonded to 3 Hf, 2.7 Å deep: 535.73", "F bonded to Hf, 0.0 Å deep: 690.53", "Hf bonded to 6 O and F, 3.5 Å deep: 22.35", "Hf bonded to 5 F and O, 1.8 Å deep: 23.44", "Hf bonded to 3 O and 4 F, 2.7 Å deep: 22.87", "Hf bonded to 4 O and 2 F, 3.4 Å deep: 22.77"], "structure": {"about": "In Å, with z along the outward normal. The atoms with lines are numbered, and the rest of the species and the slab's nearest atoms follow.", "cell_ang": [[11.045, 0.0, 0.0], [-0.301, 10.819, 0.0], [0.0, 0.0, 24.0]], "atoms": ["Ti1 0.00 0.00 0.00", "Cl2 1.97 -1.48 -0.27", "Cl3 -1.63 1.59 -0.25", "Cl4 0.71 0.59 1.99", "Cl5 -1.31 -1.63 0.65", "Hf6 1.28 -1.87 -2.77", "O7 0.15 0.00 -2.05", "F8 1.47 1.58 -0.55", "Hf9 3.50 0.67 -1.45", "F 3.89 0.63 0.42", "O 5.22 0.84 -2.41", "O -0.54 -1.96 -3.73", "O 2.43 1.72 -2.88", "O 3.10 -0.87 -2.82", "O 1.98 -3.79 -3.22", "Hf 0.62 2.39 -2.31", "O 1.82 -1.71 -4.87", "F 3.96 2.74 -0.97", "Hf -1.58 0.02 -3.44", "O -0.08 -3.29 -1.64", "F 5.37 -1.24 -0.81", "O -1.27 2.10 -3.26", "O -2.49 -1.38 -2.18", "O 2.25 -6.66 -2.01", "O -0.22 0.44 -5.01", "O -0.19 -6.76 -1.63", "F 2.15 -4.69 -0.42", "Hf 0.86 -5.02 -2.04", "Hf -0.25 -1.64 -5.75", "Hf 2.40 -3.91 -5.28", "Hf 3.86 -0.75 -4.77", "Hf -1.91 -3.28 -2.73", "F 3.22 -6.52 1.16"]}, "run_times": ["the ground state of a slab in VASP, in PBEsol and then r²SCAN and then HSE06, with its answer to a field (102 atoms): 2,135 s on 16 vCPUs (AMD EPYC).", "a core hole of a slab in VASP, in PBEsol and then r²SCAN and then HSE06, 9 runs (102 atoms): 1,101 to 1,906 s each on 16 vCPUs (AMD EPYC, Intel Xeon).", "a core hole of a slab in VASP, in r²SCAN and then HSE06 (102 atoms): 1,606 s on 16 vCPUs (AMD EPYC)."]}